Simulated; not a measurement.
{"formula": "LiCmCl4", "space_group": "I4_1/a", "property": "refractive index and optical absorption", "method": {"name": "r²SCAN by independent particles, moved to HSE06's gap, without excitons, local fields, phonons or spin–orbit coupling", "program": "dft", "known_error": "We have no test on magnets, and in our tests on 54 other crystals with direct gaps over 1.2 eV, it missed the refractive index measured below the gap by 3% on average."}, "notes": ["In a magnet one shift for all transitions is crude, and those within an ion's own shell, which colour many such crystals, are missing. If p, d or f levels of Cm form a band edge, spin–orbit coupling mixes them, which can brighten a weak or forbidden transition, though not one that parity forbids. r²SCAN misplaces the f levels of Cm, so the transitions from or to them are unreliable.", "Spin–orbit coupling, which is left out, narrows the band gap by an estimated 0.38 eV, and may move the onsets by as much.", "The onsets share the error of HSE06's gap. We have no test on such magnets, and in our tests on four magnetic dioxides of actinides HSE06 missed the measured gap by 0.3 eV on average.", "The remaining notes are on the crystal's structure and ground state.", "Nearly all the compounds of Cm from which the hull is built are copies of like elements' compounds, so a missing competing phase is likelier than usual.", "The gap of a halide in r²SCAN is typically 25 to 35% too narrow, by our tests.", "With spin–orbit coupling a gap in r²SCAN is usually too narrow, so it needn't be nearer the real one than the gap without.", "r²SCAN can choose the wrong magnetic order, or give one to a crystal that really has none."], "caution": "The crystal's structure or ground state is in some doubt; see the notes after the results.", "values": {"refractive_index_at_long_wavelengths": 1.79, "electronic_permittivity": 3.21, "refractive_index_at_589_nm": 1.82, "refractive_index_at_589_nm_by_polarisation": {"across c": 1.81, "along c": 1.83}, "birefringence_at_long_wavelengths": 0.016, "birefringence_at_589_nm": 0.017, "abbe_number": 48, "onset_of_direct_absorption_at_1_per_μm_eV": 5.93, "onset_above_band_gap_eV": 0.16, "onset_of_direct_absorption_at_10_per_μm_eV": 6.04, "direct_absorption_at_589_nm_per_μm": 0, "efficiency_of_an_ideal_solar_cell_0.5_μm_thick_by_direct_absorption_percent": 0.0}, "structure": {"origin_choice": 2, "cell": {"a": 6.513, "c": 13.341}, "sites": [["Li", "4a", 0, 0.25, 0.125], ["Cm", "4b", 0, 0.25, 0.625], ["Cl", "16f", 0.1684, 0.0307, 0.795]], "relaxed_in": "r²SCAN", "starting_structure": "a guess, made by putting other elements into another crystal's structure, with its cell estimated from like compounds, by learned potentials and a fit to DFT's volumes"}, "ground_state": {"method": "r²SCAN", "program": "dft", "energy_above_hull_meV_per_atom": 5, "magnetic_order": "ferromagnetic", "kind_of_order_is_decided_in_this_method": false}, "notes_on_the_results": {"notes": ["Every transition is moved up by 1.87 eV, which makes the least direct gap 5.87 eV, as in HSE06. The band gap in HSE06 is 5.77 eV, and without a phonon or the flip of a spin nothing is absorbed between the two.", "The transition across r²SCAN's least direct gap, at Γ, is weak: its Kane energy 2|p|²/m is 0.07 eV, as a mean over polarisations (0.10 across c and 0.01 along c). That is summed over the 3 transitions within about 0.03 eV of the lowest. The first transition at that point whose mean Kane energy is 1 eV or more lies 1.37 eV higher.", "The polarisations' onsets lie close together: their spread, from where one reaches 1 per μm to where all do, is 0.01 eV.", "Up to 13 eV, the mean ε₂, smoothed by 0.1 eV, has a peak of 4.8 at 10.0 eV.", "The remaining notes are on the crystal's structure and ground state.", "The magnetic order is undecided, since the lowest states are too close to rank with confidence."]}, "run_times": {"this_property": ["HSE06 single point with band energies (12 atoms, 16 k-points, bands at 4 k-points, spin-polarised): 2.0 min on 16 vCPUs (Intel Xeon).", "r²SCAN single point with independent-particle optics, 2 runs (12 atoms, 128 k-points, spin-polarised): 59 s (1 k-point for the optics, 51 empty bands) and 6.2 min (77 empty bands, k·p interpolation between the k-points) on 4 vCPUs (AMD EPYC).", "Together these used 62 vCPU-minutes."]}}